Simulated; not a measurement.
{"formula": "GaSb", "space_group": "R-3m", "property": "relaxed structure and formation energy", "method": {"name": "r²SCAN+rVV10", "program": "dft"}, "notes": ["A learned potential took the relaxation's first steps, and DFT finished it. No distortion of lower symmetry was looked for, except any that an order of spins or orbitals brings, so the crystal may be unstable against one.", "The hull is built from a list of measured and predicted phases of these elements, in the same method. Most of those were relaxed by a learned potential and then loosely by DFT, which in a few left the potential's cell as it was.", "The formation energy is relative to α-Ga and rhombohedral Sb.", "With spin–orbit coupling a gap in r²SCAN+rVV10 is usually too narrow, so it needn't be nearer the real one than the gap without."], "caution": "Some of these results are doubtful; see the notes after them.", "structure": {"cell": {"a": 4.325, "c": 21.233}, "sites": [["Ga", "6c", 0, 0, 0.0577], ["Sb", "6c", 0, 0, 0.4335]], "relaxed_in": "r²SCAN+rVV10", "before_relaxation": {"source": "a calculated one from the Alexandria database", "space_group": "R-3m", "cell": {"a": 4.402, "c": 21.635}, "sites": [["Ga", "6c", 0, 0, 0.0578], ["Sb", "6c", 0, 0, 0.4337]]}}, "values": {"formation_energy_eV_per_atom": -0.123, "energy_above_hull_meV_per_atom": 84, "cohesive_energy_eV_per_atom": 3.04, "band_gap_eV": 0.24, "gap_is_direct": false, "least_direct_gap_eV": 0.45, "density_g_per_cm3": 5.55, "volume_Å3_per_atom": 28.66, "magnetic_order": "none", "formation_energy_with_spin_orbit_eV_per_atom": -0.122, "band_gap_with_spin_orbit_eV": 0.0, "states_at_fermi_level_with_spin_orbit_per_eV_per_atom": 0.002, "dimensions_of_bonding": 3, "is_polar": false, "nearest_neighbours_Å": {"Ga–Ga": 2.45, "Ga–Sb": 2.65}, "neighbours": {"Ga": "1 Ga at 2.45 Å and 3 Sb at 2.65 Å", "Sb": "3 Ga at 2.65 Å and 1 Sb at 2.82 Å"}, "lowest_mixture_of_other_formulas": [{"formula": "Ga", "share_of_atoms": 0.5}, {"formula": "Sb", "share_of_atoms": 0.5}], "energy_above_that_mixture_meV_per_atom": -123}, "measured": ["Measured on GaSb (zinc-blende, F-43m): band gap 0.68 eV (direct).", "Measured on GaSb (cubic, F-43m): band gap 0.7 eV (300 K).", "Measured on GaSb (F-43m): band gap 0.8 eV (80 K, optical absorption edge).", "Measured on GaSb (sphalerite, F-43m): band gap 0.72 eV.", "Measured on GaSb (F-43m): cohesive energy 139 kcal/mol (four-coordinate structure).", "Measured on GaSb (zinc blende, F-43m): cohesive energy 580 kJ/mol.", "Measured on GaSb (F-43m): cohesive energy 138.9 kcal/mol (atomization energy per formula unit).", "Measured on GaSb (zincblende, F-43m): density 5.6 g/cm³ (300 K).", "Measured on GaSb (zincblende, F-43m): density 5.614 g/cm³.", "Measured on GaSb (cubic, F-43m): density 5.613 g/cm³ (298 K).", "Measured on GaSb (F-43m): formation enthalpy -0.217 eV/atom (298 K).", "Measured on GaSb (F-43m): formation enthalpy -41.9 kJ/mol.", "Measured on GaSb (F-43m): formation enthalpy -41.84 kJ/mol, or -0.2168 eV/atom (298 K)."], "notes_on_the_results": {"notes": ["The values with spin–orbit coupling rest on a further run, with no atom moved. All the others leave it out. The states at the Fermi level that it has with the coupling are averaged over about 0.1 eV, and the mesh of k-points doesn't resolve so few.", "With a gap as narrow as this crystal's, r²SCAN+rVV10 can put the wrong valley lowest, as it does in Ge.", "The crystal lies 84 meV per atom above another structure of this formula, one from the Materials Project in space group F-43m. That structure has a formation energy of −0.206 eV per atom and 28.4 Å³ per atom, and is listed with 2 atoms in its primitive cell. On its own mesh of k-points, that structure's gap is 0.5 eV in r²SCAN+rVV10 (a full calculation, which looks between those k-points, may find it up to 1 eV narrower, or closed). The Materials Project or the COD lists a sample in that space group.", "No moments survive from a start with parallel spins.", "The band gap is indirect, from a point near k = (0.06, 0.06, 0) to the zone-boundary point k = (0, 0.5, 1). The least direct gap lies at Γ. Here k is in the reciprocal axes of the conventional cell.", "With spin–orbit coupling any gap is at most 0.05 eV.", "In r²SCAN+rVV10, a gap as narrow as this crystal's is often half the real one, or less."], "on_the_method": {"known_error": "On compounds with a large volume per atom in our tests, it missed measured formation enthalpies by 0.06 eV per atom and volumes by 1.7% on average. Its competing phases and elements may have used any of our builds. Put on one zero, their energies agreed within 0.13 meV per atom in nine of ten, but about one magnetic run in fifty ended in another state."}}, "run_times": {"relaxation_and_ground_state": ["The learned potential PET-MAD, first guess at the structure, which DFT may not use (4 atoms): 12 s on 4 vCPUs (AMD EPYC).", "r²SCAN+rVV10 single point, 3 runs (4 atoms): from 5 s (108 k-points) to 8 s (392 k-points) on 4 vCPUs (AMD EPYC), summing to 19 s.", "r²SCAN+rVV10 relaxation (4 atoms, 196 k-points, 6 steps): 10 s on 4 vCPUs (AMD EPYC).", "r²SCAN+rVV10 single point with band energies, 5 runs (4 atoms, 196 k-points): from 6 s (bands at 24 k-points) to 11 s (bands at 151 k-points) on 4 vCPUs (AMD EPYC), summing to 38 s.", "r²SCAN+rVV10+SOC single point with band energies (4 atoms, 108 k-points, bands at 10 k-points): 8 s on 4 vCPUs (AMD EPYC).", "r²SCAN+rVV10+SOC single point with density of states (4 atoms, 1,323 k-points): 35 s on 16 vCPUs (AMD EPYC).", "Together these used 15 vCPU-minutes."]}}